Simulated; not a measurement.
{"formula": "AgSnSbTe3", "space_group": "P2_1/m", "property": "electric field gradients and quadrupole couplings", "method": {"name": "r²SCAN+rVV10", "program": "dft", "known_error": "These runs use's own PAW data, which differ from the ground state's."}, "notes": ["The gradients are for atoms at rest. Vzz is the tensor's principal value of largest size. A coupling is the size of eQVzz/h, for the isotope's tabulated quadrupole moment Q (Stone, IAEA, INDC(NDS)-0833, 2021). A site's number counts its element's sites in the structure's order.", "Spin–orbit coupling is left out, which can move the gradients at and beside Sn, Sb and Te. In our tests it moved some heavy elements' by next to nothing, and Bi's in Bi₂Se₃ by over half.", "The remaining notes are on the crystal's structure and ground state.", "r²SCAN+rVV10 puts Cu's and Ag's filled d levels too high, so such a compound's gap is typically 0.6 to 1.1 eV too narrow, and can close."], "caution": "Some of these results are doubtful; see the notes after them.", "structure": {"cell": {"a": 8.74, "b": 4.293, "c": 9.81, "beta": 101.67}, "sites": [["Ag", "2e", 0.0689, 0.25, 0.0848], ["Sn", "2e", 0.2038, 0.25, 0.7818], ["Sb", "2e", 0.6805, 0.25, 0.6323], ["Te", "2e", 0.0871, 0.25, 0.3733], ["Te", "2e", 0.5782, 0.25, 0.3327], ["Te", "2e", 0.7304, 0.25, 0.9831]], "relaxed_in": "r²SCAN+rVV10", "starting_structure": "a calculated one from the Alexandria database"}, "values": {"sites": {"Ag": {"Vzz_1e21_V_per_m2": -2.8, "asymmetry": 0.4}, "Sn": {"Vzz_1e21_V_per_m2": 6.65, "asymmetry": 0.24}, "Sb": {"Vzz_1e21_V_per_m2": -1.77, "asymmetry": 0.16, "Vzz_axis": "at 40° to its shortest bond (to Te)", "isotope": "121Sb", "quadrupole_coupling_size_MHz": 23.2, "highest_NQR_line_MHz": 6.93}, "Te1": {"Vzz_1e21_V_per_m2": -25.8, "asymmetry": 0.35}, "Te2": {"Vzz_1e21_V_per_m2": 16.5, "asymmetry": 0.1}, "Te3": {"Vzz_1e21_V_per_m2": -1.09, "asymmetry": 0.85}}}, "ground_state": {"method": "r²SCAN+rVV10", "program": "dft", "energy_above_hull_meV_per_atom": 52, "magnetic_order": "none"}, "notes_on_the_results": {"notes": ["By Löwdin's projections in the DFT code, Sb's p orbital along the axis of Vzz holds 0.93 electrons, and the two across it 0.91 each on average. These counts move charge from anions to cations, so they compare only between sites with like neighbours, and to about 0.03 electron. In our tests an imbalance of under 0.2 electron followed the gradient poorly.", "Where the asymmetry is near 1, Vzz's sign and axis say little."]}, "run_times": {"this_property": ["r²SCAN+rVV10 single point with electric field gradients (12 atoms, 540 k-points): 41 s on 16 vCPUs (Intel Xeon).", "r²SCAN+rVV10 single point with electric field gradients on a coarser k-mesh as a check (12 atoms, 240 k-points): 50 s on 4 vCPUs (Intel Xeon).", "r²SCAN+rVV10 single point (12 atoms, 120 k-points): 13 s on 16 vCPUs (AMD EPYC).", "Together these used 18 vCPU-minutes."]}}